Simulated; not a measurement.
{"material": "amorphous La₀.₉Sn₀.₁O₁.₅₅ on GaN", "family": "amorphous insulators on GaN and silicon carbide", "design": {"channel": "GaN", "host": "La", "guest": "Sn", "share": 0.1, "nitrogen": 0}, "what": "one periodic stack of amorphous La₀.₉Sn₀.₁O₁.₅₅ and GaN(0001), with two interfaces", "formula": "Ga120La34Sn4H18N120O68", "method": "Quenched from the melt with the learned potential PET-MAD, and partly relaxed in r²SCAN with the channel's inner planes held. The barriers use this stack's line-up, HSE06 edges for the channel, and dielectric-dependent PBE0 edges for the vibrating glass. The channel is two mirrored halves, whose backs are capped with hydrogen and face each other across a gap.", "check_against_measurements": {"summary": "Barriers for holes were compared with 18 photoemission values from three groups, mostly of simple oxides on GaN. A change of insulator within one group's values was 0.63 eV off, against 1.03 eV for predicting no change, but among the metal oxides alone it was hardly better than predicting no change. Barriers for electrons failed the same check (1.6 eV off, no better than no change), and oxynitrides, the interface's own dipole and the other properties are unchecked.", "properties": {"barrier for holes": {"bar": "missed, with an error in a change of 0.63 eV, where 0.5 was allowed and predicting no change gives 1.03", "least_change_taken_as_resolved": "0.65 eV"}}, "failed": {"barrier for electrons": "an error in a change of 1.63 eV, against a bar of 0.50 and 1.60 for predicting no change"}}, "known_limit": "Against 12 measured cases on GaN and SiC, ten of this method's conduction edges were within about 0.8 eV, as often high as low. MgO's was about 3 eV too low, and that of an oxide of Al and Ti 1.5 eV too high. So a change in the barrier for electrons between insulators was no better than predicting none.", "caveats": ["By our own rule, a cell is partly crystallised if its cations' strongest Bragg peak is over half a perfect crystal's. Glassy ones have 0.15 to 0.4 of it, and some lie between.", "The hybrid's gaps of these glasses can miss those of real films by about 2 eV either way. Silica's is 9.9 eV against a measured 8.9 (Afanas'ev and Stesmans, 2000), and MgO's barriers on GaN are 2.3 eV for holes and 0.1 for electrons, against a measured 1.2 and 2.8 (Supardan and colleagues, 2019)."], "against_photoemission": "This very pair wasn't compared. In the check's La₂O₃ on GaN, the barrier for holes is 0.97 eV below one group's measured value. This design may miss by another amount.", "quench_ps": 13.8, "partly_crystallised": false, "strongest_bragg_peak_of_the_cations": 0.301, "barriers_ev": {"electrons": 1.671, "holes": -0.034}, "r2scan_gap_at_one_k_point_ev": 1.947, "largest_force_left_ev_angstrom": 0.121, "structure_from_learned_potential": {"lattice_angstrom": [[9.567, 5.524, 0.0], [-9.567, 5.524, 0.0], [0.0, 0.0, 47.545]], "sites_fractional": [["Ga", 0.0042, 0.4991, 0.5909], ["Ga", 0.17, 0.8305, 0.5841], ["Ga", 0.0038, 0.0028, 0.5821], ["Ga", 0.1741, 0.3407, 0.5943], ["Ga", 0.338, 0.6851, 0.5919], ["Ga", 0.3332, 0.1624, 0.5914], ["Ga", 0.5057, 0.503, 0.5924], ["Ga", 0.6706, 0.8291, 0.5893], ["Ga", 0.5047, 0.9992, 0.5832], ["Ga", 0.6631, 0.329, 0.5903], ["Ga", 0.8418, 0.6655, 0.5899], ["Ga", 0.8375, 0.1645, 0.5937], ["N", 0.1659, 0.6643, 0.5752], ["N", 0.3365, 0.9986, 0.5757], ["N", 0.1714, 0.1716, 0.5774], ["N", 0.3391, 0.5116, 0.5797], ["N", 0.5072, 0.8347, 0.5753], ["N", 0.4963, 0.3305, 0.5771], ["N", 0.6736, 0.6644, 0.5764], ["N", 0.8355, 0.0003, 0.5766], ["N", 0.6727, 0.1655, 0.5766], ["N", 0.8342, 0.4944, 0.5771], ["N", 0.007, 0.8374, 0.575], ["N", 0.0033, 0.3298, 0.5782], ["Ga", 0.1664, 0.6642, 0.5344], ["Ga", 0.3337, 0.0013, 0.5339], ["Ga", 0.1697, 0.1705, 0.5352], ["Ga", 0.3344, 0.5016, 0.5372], ["Ga", 0.5001, 0.8313, 0.5343], ["Ga", 0.5001, 0.334, 0.536], ["Ga", 0.6668, 0.6652, 0.5356], ["Ga", 0.8313, 0.0006, 0.5348], ["Ga", 0.6698, 0.1687, 0.535], ["Ga", 0.8337, 0.4988, 0.5359], ["Ga", 0.9993, 0.832, 0.5334], ["Ga", 0.0008, 0.3324, 0.5368], ["N", 0.0, 0.5, 0.522], ["N", 0.1667, 0.8333, 0.522], ["N", 0.0, 0.0, 0.522], ["N", 0.1667, 0.3333, 0.522], ["N", 0.3333, 0.6667, 0.522], ["N", 0.3333, 0.1667, 0.522], ["N", 0.5, 0.5, 0.522], ["N", 0.6667, 0.8333, 0.522], ["N", 0.5, 0.0, 0.522], ["N", 0.6667, 0.3333, 0.522], ["N", 0.8333, 0.6667, 0.522], ["N", 0.8333, 0.1667, 0.522], ["Ga", 0.0, 0.5, 0.4809], ["Ga", 0.1667, 0.8333, 0.4809], ["Ga", 0.0, 0.0, 0.4809], ["Ga", 0.1667, 0.3333, 0.4809], ["Ga", 0.3333, 0.6667, 0.4809], ["Ga", 0.3333, 0.1667, 0.4809], ["Ga", 0.5, 0.5, 0.4809], ["Ga", 0.6667, 0.8333, 0.4809], ["Ga", 0.5, 0.0, 0.4809], ["Ga", 0.6667, 0.3333, 0.4809], ["Ga", 0.8333, 0.6667, 0.4809], ["Ga", 0.8333, 0.1667, 0.4809], ["N", 0.1667, 0.6667, 0.4674], ["N", 0.3333, 1.0, 0.4674], ["N", 0.1667, 0.1667, 0.4674], ["N", 0.3333, 0.5, 0.4674], ["N", 0.5, 0.8333, 0.4674], ["N", 0.5, 0.3333, 0.4674], ["N", 0.6667, 0.6667, 0.4674], ["N", 0.8333, 1.0, 0.4674], ["N", 0.6667, 0.1667, 0.4674], ["N", 0.8333, 0.5, 0.4674], ["N", 0.0, 0.8333, 0.4674], ["N", 1.0, 0.3333, 0.4674], ["Ga", 0.1667, 0.6667, 0.4263], ["Ga", 0.3333, 1.0, 0.4263], ["Ga", 0.1667, 0.1667, 0.4263], ["Ga", 0.3333, 0.5, 0.4263], ["Ga", 0.5, 0.8333, 0.4263], ["Ga", 0.5, 0.3333, 0.4263], ["Ga", 0.6667, 0.6667, 0.4263], ["Ga", 0.8333, 1.0, 0.4263], ["Ga", 0.6667, 0.1667, 0.4263], ["Ga", 0.8333, 0.5, 0.4263], ["Ga", 0.0, 0.8333, 0.4263], ["Ga", 1.0, 0.3333, 0.4263], ["N", 0.0, 0.5, 0.4128], ["N", 0.1667, 0.8333, 0.4128], ["N", 0.0, 0.0, 0.4128], ["N", 0.1667, 0.3333, 0.4128], ["N", 0.3333, 0.6667, 0.4128], ["N", 0.3333, 0.1667, 0.4128], ["N", 0.5, 0.5, 0.4128], ["N", 0.6667, 0.8333, 0.4128], ["N", 0.5, 0.0, 0.4128], ["N", 0.6667, 0.3333, 0.4128], ["N", 0.8333, 0.6667, 0.4128], ["N", 0.8333, 0.1667, 0.4128], ["Ga", 0.0, 0.5, 0.3716], ["Ga", 0.1667, 0.8333, 0.3716], ["Ga", 0.0, 0.0, 0.3716], ["Ga", 0.1667, 0.3333, 0.3716], ["Ga", 0.3333, 0.6667, 0.3716], ["Ga", 0.3333, 0.1667, 0.3716], ["Ga", 0.5, 0.5, 0.3716], ["Ga", 0.6667, 0.8333, 0.3716], ["Ga", 0.5, 0.0, 0.3716], ["Ga", 0.6667, 0.3333, 0.3716], ["Ga", 0.8333, 0.6667, 0.3716], ["Ga", 0.8333, 0.1667, 0.3716], ["N", 0.1667, 0.6667, 0.3582], ["N", 0.3333, 1.0, 0.3582], ["N", 0.1667, 0.1667, 0.3582], ["N", 0.3333, 0.5, 0.3582], ["N", 0.5, 0.8333, 0.3582], ["N", 0.5, 0.3333, 0.3582], ["N", 0.6667, 0.6667, 0.3582], ["N", 0.8333, 1.0, 0.3582], ["N", 0.6667, 0.1667, 0.3582], ["N", 0.8333, 0.5, 0.3582], ["N", 0.0, 0.8333, 0.3582], ["N", 1.0, 0.3333, 0.3582], ["H", 0.3333, 1.0, 0.3367], ["H", 0.1667, 0.1667, 0.3367], ["H", 0.3333, 0.5, 0.3367], ["H", 0.5, 0.8333, 0.3367], ["H", 0.6667, 0.6667, 0.3367], ["H", 0.6667, 0.1667, 0.3367], ["H", 0.8333, 0.5, 0.3367], ["H", 0.0, 0.8333, 0.3367], ["H", 1.0, 0.3333, 0.3367], ["Ga", 0.9986, 0.5051, 0.0005], ["Ga", 0.1752, 0.8353, 0.0009], ["Ga", 0.998, 0.9958, 0.9965], ["Ga", 0.1639, 0.3257, 0.9998], ["Ga", 0.324, 0.6565, 0.9998], ["Ga", 0.3345, 0.1627, 0.9989], ["Ga", 0.4986, 0.5013, 0.0083], ["Ga", 0.6579, 0.8303, 0.9962], ["Ga", 0.4999, 0.0015, 0.9996], ["Ga", 0.668, 0.3343, 0.0106], ["Ga", 0.8222, 0.6603, 0.9997], ["Ga", 0.8362, 0.1775, 0.9977], ["N", 0.1659, 0.6658, 0.0148], ["N", 0.3375, 0.0031, 0.0146], ["N", 0.1654, 0.1593, 0.0128], ["N", 0.3288, 0.4935, 0.0143], ["N", 0.4937, 0.8291, 0.0121], ["N", 0.499, 0.3337, 0.0145], ["N", 0.6631, 0.6707, 0.0142], ["N", 0.8297, 0.001, 0.01], ["N", 0.6675, 0.1665, 0.0144], ["N", 0.8318, 0.5023, 0.0155], ["N", 0.997, 0.828, 0.0114], ["N", 0.0023, 0.3375, 0.0132], ["Ga", 0.167, 0.667, 0.0551], ["Ga", 0.334, 0.0002, 0.055], ["Ga", 0.1658, 0.1648, 0.0539], ["Ga", 0.3302, 0.4994, 0.0557], ["Ga", 0.4994, 0.8324, 0.0536], ["Ga", 0.4972, 0.3315, 0.0568], ["Ga", 0.6687, 0.6701, 0.0555], ["Ga", 0.8333, 0.0001, 0.0527], ["Ga", 0.667, 0.1632, 0.0559], ["Ga", 0.8365, 0.5033, 0.0564], ["Ga", 0.0006, 0.8339, 0.0535], ["Ga", 0.0, 0.3336, 0.0542], ["N", 0.0, 0.5, 0.0681], ["N", 0.1667, 0.8333, 0.0681], ["N", 0.0, 0.0, 0.0681], ["N", 0.1667, 0.3333, 0.0681], ["N", 0.3333, 0.6667, 0.0681], ["N", 0.3333, 0.1667, 0.0681], ["N", 0.5, 0.5, 0.0681], ["N", 0.6667, 0.8333, 0.0681], ["N", 0.5, 0.0, 0.0681], ["N", 0.6667, 0.3333, 0.0681], ["N", 0.8333, 0.6667, 0.0681], ["N", 0.8333, 0.1667, 0.0681], ["Ga", 0.0, 0.5, 0.1093], ["Ga", 0.1667, 0.8333, 0.1093], ["Ga", 0.0, 0.0, 0.1093], ["Ga", 0.1667, 0.3333, 0.1093], ["Ga", 0.3333, 0.6667, 0.1093], ["Ga", 0.3333, 0.1667, 0.1093], ["Ga", 0.5, 0.5, 0.1093], ["Ga", 0.6667, 0.8333, 0.1093], ["Ga", 0.5, 0.0, 0.1093], ["Ga", 0.6667, 0.3333, 0.1093], ["Ga", 0.8333, 0.6667, 0.1093], ["Ga", 0.8333, 0.1667, 0.1093], ["N", 0.1667, 0.6667, 0.1227], ["N", 0.3333, 1.0, 0.1227], ["N", 0.1667, 0.1667, 0.1227], ["N", 0.3333, 0.5, 0.1227], ["N", 0.5, 0.8333, 0.1227], ["N", 0.5, 0.3333, 0.1227], ["N", 0.6667, 0.6667, 0.1227], ["N", 0.8333, 1.0, 0.1227], ["N", 0.6667, 0.1667, 0.1227], ["N", 0.8333, 0.5, 0.1227], ["N", 0.0, 0.8333, 0.1227], ["N", 1.0, 0.3333, 0.1227], ["Ga", 0.1667, 0.6667, 0.1639], ["Ga", 0.3333, 1.0, 0.1639], ["Ga", 0.1667, 0.1667, 0.1639], ["Ga", 0.3333, 0.5, 0.1639], ["Ga", 0.5, 0.8333, 0.1639], ["Ga", 0.5, 0.3333, 0.1639], ["Ga", 0.6667, 0.6667, 0.1639], ["Ga", 0.8333, 1.0, 0.1639], ["Ga", 0.6667, 0.1667, 0.1639], ["Ga", 0.8333, 0.5, 0.1639], ["Ga", 0.0, 0.8333, 0.1639], ["Ga", 1.0, 0.3333, 0.1639], ["N", 0.0, 0.5, 0.1773], ["N", 0.1667, 0.8333, 0.1773], ["N", 0.0, 0.0, 0.1773], ["N", 0.1667, 0.3333, 0.1773], ["N", 0.3333, 0.6667, 0.1773], ["N", 0.3333, 0.1667, 0.1773], ["N", 0.5, 0.5, 0.1773], ["N", 0.6667, 0.8333, 0.1773], ["N", 0.5, 0.0, 0.1773], ["N", 0.6667, 0.3333, 0.1773], ["N", 0.8333, 0.6667, 0.1773], ["N", 0.8333, 0.1667, 0.1773], ["Ga", 0.0, 0.5, 0.2185], ["Ga", 0.1667, 0.8333, 0.2185], ["Ga", 0.0, 0.0, 0.2185], ["Ga", 0.1667, 0.3333, 0.2185], ["Ga", 0.3333, 0.6667, 0.2185], ["Ga", 0.3333, 0.1667, 0.2185], ["Ga", 0.5, 0.5, 0.2185], ["Ga", 0.6667, 0.8333, 0.2185], ["Ga", 0.5, 0.0, 0.2185], ["Ga", 0.6667, 0.3333, 0.2185], ["Ga", 0.8333, 0.6667, 0.2185], ["Ga", 0.8333, 0.1667, 0.2185], ["N", 0.1667, 0.6667, 0.232], ["N", 0.3333, 1.0, 0.232], ["N", 0.1667, 0.1667, 0.232], ["N", 0.3333, 0.5, 0.232], ["N", 0.5, 0.8333, 0.232], ["N", 0.5, 0.3333, 0.232], ["N", 0.6667, 0.6667, 0.232], ["N", 0.8333, 1.0, 0.232], ["N", 0.6667, 0.1667, 0.232], ["N", 0.8333, 0.5, 0.232], ["N", 0.0, 0.8333, 0.232], ["N", 1.0, 0.3333, 0.232], ["H", 0.3333, 1.0, 0.2534], ["H", 0.1667, 0.1667, 0.2534], ["H", 0.3333, 0.5, 0.2534], ["H", 0.5, 0.8333, 0.2534], ["H", 0.6667, 0.6667, 0.2534], ["H", 0.6667, 0.1667, 0.2534], ["H", 0.8333, 0.5, 0.2534], ["H", 0.0, 0.8333, 0.2534], ["H", 1.0, 0.3333, 0.2534], ["O", 0.8089, 0.326, 0.7061], ["O", 0.2136, 0.8478, 0.9632], ["La", 0.9607, 0.9353, 0.8686], ["La", 0.6566, 0.9412, 0.6641], ["O", 0.8688, 0.9443, 0.7735], ["La", 0.0094, 0.5609, 0.8152], ["O", 0.1619, 0.3084, 0.9618], ["O", 0.5253, 0.0434, 0.679], ["O", 0.2423, 0.9856, 0.8241], ["O", 0.1396, 0.6466, 0.9124], ["O", 0.7584, 0.8556, 0.8986], ["Sn", 0.9889, 0.3291, 0.7225], ["O", 0.5174, 0.0465, 0.843], ["O", 0.1987, 0.3416, 0.6324], ["La", 0.4798, 0.3044, 0.6561], ["O", 0.6362, 0.8107, 0.9575], ["O", 0.8309, 0.1497, 0.6325], ["O", 0.1587, 0.7454, 0.7863], ["O", 0.6331, 0.993, 0.7823], ["O", 0.2008, 0.7319, 0.6871], ["La", 0.3026, 0.9396, 0.6642], ["La", 0.8145, 0.0231, 0.9347], ["O", 0.9832, 0.5327, 0.9634], ["La", 0.6345, 0.7752, 0.7907], ["La", 0.3231, 0.2234, 0.8176], ["O", 0.9923, 0.1303, 0.9015], ["O", 0.1486, 0.4905, 0.7414], ["O", 0.7988, 0.6706, 0.7931], ["La", 0.7003, 0.2708, 0.8584], ["O", 0.4619, 0.1878, 0.7826], ["La", 0.6469, 0.632, 0.922], ["O", 0.0699, 0.3906, 0.8109], ["O", 0.0483, 0.0944, 0.829], ["O", 0.0986, 0.921, 0.7467], ["O", 0.5622, 0.3876, 0.7285], ["La", 0.2768, 0.4704, 0.7825], ["La", 0.5274, 0.6442, 0.7184], ["O", 0.718, 0.4684, 0.6724], ["O", 0.0912, 0.8582, 0.8955], ["O", 0.937, 0.709, 0.8463], ["La", 0.3232, 0.6203, 0.8647], ["O", 0.3126, 0.1142, 0.6286], ["La", 0.634, 0.9225, 0.8601], ["La", 0.6575, 0.4283, 0.7776], ["O", 0.295, 0.6149, 0.9622], ["O", 0.6649, 0.8195, 0.6269], ["La", 0.3119, 0.1411, 0.74], ["Sn", 0.3978, 0.3735, 0.8802], ["La", 0.0013, 0.7393, 0.9413], ["La", 0.689, 0.5898, 0.8402], ["La", 0.6101, 0.2479, 0.9404], ["O", 0.8339, 0.5966, 0.9019], ["La", 0.8462, 0.354, 0.6546], ["La", 0.0536, 0.2787, 0.8601], ["La", 0.1554, 0.7277, 0.7373], ["O", 0.2447, 0.4098, 0.9004], ["La", 0.7455, 0.6926, 0.6548], ["O", 0.238, 0.2524, 0.7731], ["La", 0.4037, 0.9376, 0.7977], ["O", 0.4636, 0.7594, 0.8263], ["O", 0.6684, 0.8972, 0.7169], ["O", 0.4436, 0.6736, 0.7593], ["O", 0.0369, 0.5063, 0.6286], ["O", 0.7594, 0.835, 0.836], ["O", 0.5304, 0.0267, 0.9615], ["O", 0.055, 0.3716, 0.6811], ["O", 0.4339, 0.8306, 0.89], ["O", 0.1851, 0.7172, 0.8526], ["O", 0.3796, 0.1844, 0.9618], ["La", 0.2107, 0.1773, 0.9309], ["O", 0.3814, 0.9589, 0.7443], ["O", 0.6436, 0.1577, 0.9035], ["O", 0.9674, 0.4484, 0.8672], ["O", 0.9967, 0.9849, 0.9574], ["O", 0.7684, 0.4194, 0.8186], ["O", 0.8552, 0.2247, 0.754], ["O", 0.8378, 0.2188, 0.9599], ["O", 0.2672, 0.158, 0.8812], ["O", 0.8821, 0.9447, 0.6729], ["O", 0.2919, 0.3947, 0.8442], ["Sn", 0.76, 0.4901, 0.7131], ["O", 0.273, 0.1289, 0.6874], ["La", 0.014, 0.8723, 0.7955], ["La", 0.081, 0.1672, 0.6669], ["O", 0.8164, 0.1455, 0.8451], ["O", 0.526, 0.3442, 0.8534], ["O", 0.8967, 0.5608, 0.7439], ["O", 0.9008, 0.6975, 0.6259], ["La", 0.3149, 0.9652, 0.8691], ["La", 0.3838, 0.8172, 0.9381], ["La", 0.6216, 0.0635, 0.7348], ["O", 0.4804, 0.6838, 0.6762], ["O", 0.5354, 0.4991, 0.6302], ["O", 0.7557, 0.6786, 0.7096], ["O", 0.0277, 0.1683, 0.7159], ["La", 0.8882, 0.1423, 0.796], ["O", 0.7745, 0.6275, 0.9625], ["Sn", 0.0156, 0.6479, 0.8798], ["O", 0.5278, 0.5898, 0.8772], ["La", 0.2404, 0.5758, 0.6579], ["La", 0.0856, 0.4363, 0.936], ["La", 0.9039, 0.9266, 0.7244], ["O", 0.5135, 0.5002, 0.7985], ["O", 0.6405, 0.2869, 0.6276], ["O", 0.333, 0.775, 0.6255], ["O", 0.4949, 0.3725, 0.9169]]}, "structure_after_r2scan": {"lattice_angstrom": [[9.567, 5.524, 0.0], [-9.567, 5.524, 0.0], [0.0, 0.0, 47.545]], "sites_fractional": [["Ga", 0.0019, 0.4994, 0.5896], ["Ga", 0.1844, 0.8284, 0.5905], ["Ga", 0.0051, 0.9991, 0.5837], ["Ga", 0.1707, 0.3402, 0.5938], ["Ga", 0.3323, 0.6832, 0.5885], ["Ga", 0.3309, 0.1623, 0.5908], ["Ga", 0.5033, 0.5028, 0.5929], ["Ga", 0.6686, 0.8311, 0.5897], ["Ga", 0.5009, 0.0003, 0.5847], ["Ga", 0.6623, 0.3304, 0.5898], ["Ga", 0.8416, 0.6681, 0.5912], ["Ga", 0.8372, 0.166, 0.5939], ["N", 0.1619, 0.6612, 0.5735], ["N", 0.336, 0.001, 0.5752], ["N", 0.1689, 0.1717, 0.5771], ["N", 0.3375, 0.511, 0.5791], ["N", 0.5047, 0.8363, 0.5751], ["N", 0.4952, 0.3321, 0.5769], ["N", 0.6719, 0.6662, 0.5769], ["N", 0.8371, 0.0005, 0.5771], ["N", 0.6715, 0.165, 0.5768], ["N", 0.8324, 0.4974, 0.5769], ["N", 0.0145, 0.8356, 0.5772], ["N", 0.001, 0.33, 0.5777], ["Ga", 0.1654, 0.6655, 0.5341], ["Ga", 0.3325, 0.0002, 0.5346], ["Ga", 0.1687, 0.1699, 0.5356], ["Ga", 0.3341, 0.5013, 0.5371], ["Ga", 0.5004, 0.8327, 0.5344], ["Ga", 0.4994, 0.3338, 0.5362], ["Ga", 0.6669, 0.6655, 0.5363], ["Ga", 0.8323, 0.0008, 0.5356], ["Ga", 0.669, 0.1678, 0.5355], ["Ga", 0.8334, 0.4998, 0.5361], ["Ga", 0.0018, 0.8316, 0.5355], ["Ga", 0.0004, 0.3326, 0.5368], ["N", 0.0, 0.5, 0.522], ["N", 0.1667, 0.8333, 0.522], ["N", 0.0, 0.0, 0.522], ["N", 0.1667, 0.3333, 0.522], ["N", 0.3333, 0.6667, 0.522], ["N", 0.3333, 0.1667, 0.522], ["N", 0.5, 0.5, 0.522], ["N", 0.6667, 0.8333, 0.522], ["N", 0.5, 0.0, 0.522], ["N", 0.6667, 0.3333, 0.522], ["N", 0.8333, 0.6667, 0.522], ["N", 0.8333, 0.1667, 0.522], ["Ga", 0.0, 0.5, 0.4809], ["Ga", 0.1667, 0.8333, 0.4809], ["Ga", 0.0, 0.0, 0.4809], ["Ga", 0.1667, 0.3333, 0.4809], ["Ga", 0.3333, 0.6667, 0.4809], ["Ga", 0.3333, 0.1667, 0.4809], ["Ga", 0.5, 0.5, 0.4809], ["Ga", 0.6667, 0.8333, 0.4809], ["Ga", 0.5, 0.0, 0.4809], ["Ga", 0.6667, 0.3333, 0.4809], ["Ga", 0.8333, 0.6667, 0.4809], ["Ga", 0.8333, 0.1667, 0.4809], ["N", 0.1667, 0.6667, 0.4674], ["N", 0.3333, 1.0, 0.4674], ["N", 0.1667, 0.1667, 0.4674], ["N", 0.3333, 0.5, 0.4674], ["N", 0.5, 0.8333, 0.4674], ["N", 0.5, 0.3333, 0.4674], ["N", 0.6667, 0.6667, 0.4674], ["N", 0.8333, 1.0, 0.4674], ["N", 0.6667, 0.1667, 0.4674], ["N", 0.8333, 0.5, 0.4674], ["N", 0.0, 0.8333, 0.4674], ["N", 1.0, 0.3333, 0.4674], ["Ga", 0.1667, 0.6667, 0.4263], ["Ga", 0.3333, 1.0, 0.4263], ["Ga", 0.1667, 0.1667, 0.4263], ["Ga", 0.3333, 0.5, 0.4263], ["Ga", 0.5, 0.8333, 0.4263], ["Ga", 0.5, 0.3333, 0.4263], ["Ga", 0.6667, 0.6667, 0.4263], ["Ga", 0.8333, 1.0, 0.4263], ["Ga", 0.6667, 0.1667, 0.4263], ["Ga", 0.8333, 0.5, 0.4263], ["Ga", 0.0, 0.8333, 0.4263], ["Ga", 1.0, 0.3333, 0.4263], ["N", 0.0, 0.5, 0.4128], ["N", 0.1667, 0.8333, 0.4128], ["N", 0.0, 0.0, 0.4128], ["N", 0.1667, 0.3333, 0.4128], ["N", 0.3333, 0.6667, 0.4128], ["N", 0.3333, 0.1667, 0.4128], ["N", 0.5, 0.5, 0.4128], ["N", 0.6667, 0.8333, 0.4128], ["N", 0.5, 0.0, 0.4128], ["N", 0.6667, 0.3333, 0.4128], ["N", 0.8333, 0.6667, 0.4128], ["N", 0.8333, 0.1667, 0.4128], ["Ga", 0.0, 0.5, 0.3716], ["Ga", 0.1667, 0.8333, 0.3716], ["Ga", 0.0, 0.0, 0.3716], ["Ga", 0.1667, 0.3333, 0.3716], ["Ga", 0.3333, 0.6667, 0.3716], ["Ga", 0.3333, 0.1667, 0.3716], ["Ga", 0.5, 0.5, 0.3716], ["Ga", 0.6667, 0.8333, 0.3716], ["Ga", 0.5, 0.0, 0.3716], ["Ga", 0.6667, 0.3333, 0.3716], ["Ga", 0.8333, 0.6667, 0.3716], ["Ga", 0.8333, 0.1667, 0.3716], ["N", 0.1667, 0.6667, 0.3582], ["N", 0.3333, 1.0, 0.3582], ["N", 0.1667, 0.1667, 0.3582], ["N", 0.3333, 0.5, 0.3582], ["N", 0.5, 0.8333, 0.3582], ["N", 0.5, 0.3333, 0.3582], ["N", 0.6667, 0.6667, 0.3582], ["N", 0.8333, 1.0, 0.3582], ["N", 0.6667, 0.1667, 0.3582], ["N", 0.8333, 0.5, 0.3582], ["N", 0.0, 0.8333, 0.3582], ["N", 1.0, 0.3333, 0.3582], ["H", 0.3333, 1.0, 0.3367], ["H", 0.1667, 0.1667, 0.3367], ["H", 0.3333, 0.5, 0.3367], ["H", 0.5, 0.8333, 0.3367], ["H", 0.6667, 0.6667, 0.3367], ["H", 0.6667, 0.1667, 0.3367], ["H", 0.8333, 0.5, 0.3367], ["H", 0.0, 0.8333, 0.3367], ["H", 1.0, 0.3333, 0.3367], ["Ga", 0.9991, 0.5066, 0.0003], ["Ga", 0.1753, 0.836, 0.0008], ["Ga", 0.9986, 0.9964, 0.9968], ["Ga", 0.1631, 0.3271, 0.9995], ["Ga", 0.3244, 0.6579, 0.9992], ["Ga", 0.3324, 0.1627, 0.9989], ["Ga", 0.4994, 0.5024, 0.0069], ["Ga", 0.657, 0.8308, 0.9963], ["Ga", 0.4998, 0.0031, 0.9991], ["Ga", 0.6686, 0.3355, 0.0095], ["Ga", 0.8212, 0.6607, 0.9997], ["Ga", 0.8357, 0.1799, 0.997], ["N", 0.1667, 0.667, 0.0149], ["N", 0.3374, 0.0042, 0.0147], ["N", 0.1648, 0.1608, 0.0129], ["N", 0.3295, 0.4945, 0.014], ["N", 0.4935, 0.8307, 0.0122], ["N", 0.499, 0.3344, 0.0143], ["N", 0.6627, 0.6716, 0.0145], ["N", 0.83, 0.0026, 0.01], ["N", 0.6675, 0.1677, 0.0144], ["N", 0.8318, 0.5031, 0.0155], ["N", 0.9969, 0.8284, 0.0117], ["N", 0.0017, 0.3385, 0.0133], ["Ga", 0.1671, 0.6671, 0.0548], ["Ga", 0.3341, 0.0003, 0.0547], ["Ga", 0.1656, 0.165, 0.0538], ["Ga", 0.3305, 0.4995, 0.0552], ["Ga", 0.4992, 0.8326, 0.0533], ["Ga", 0.4974, 0.3319, 0.0562], ["Ga", 0.6682, 0.6699, 0.0553], ["Ga", 0.8331, 0.0004, 0.0523], ["Ga", 0.667, 0.1636, 0.0554], ["Ga", 0.8362, 0.503, 0.056], ["Ga", 0.0004, 0.8337, 0.0533], ["Ga", 0.9999, 0.3338, 0.0539], ["N", 0.0, 0.5, 0.0681], ["N", 0.1667, 0.8333, 0.0681], ["N", 0.0, 0.0, 0.0681], ["N", 0.1667, 0.3333, 0.0681], ["N", 0.3333, 0.6667, 0.0681], ["N", 0.3333, 0.1667, 0.0681], ["N", 0.5, 0.5, 0.0681], ["N", 0.6667, 0.8333, 0.0681], ["N", 0.5, 0.0, 0.0681], ["N", 0.6667, 0.3333, 0.0681], ["N", 0.8333, 0.6667, 0.0681], ["N", 0.8333, 0.1667, 0.0681], ["Ga", 0.0, 0.5, 0.1093], ["Ga", 0.1667, 0.8333, 0.1093], ["Ga", 0.0, 0.0, 0.1093], ["Ga", 0.1667, 0.3333, 0.1093], ["Ga", 0.3333, 0.6667, 0.1093], ["Ga", 0.3333, 0.1667, 0.1093], ["Ga", 0.5, 0.5, 0.1093], ["Ga", 0.6667, 0.8333, 0.1093], ["Ga", 0.5, 0.0, 0.1093], ["Ga", 0.6667, 0.3333, 0.1093], ["Ga", 0.8333, 0.6667, 0.1093], ["Ga", 0.8333, 0.1667, 0.1093], ["N", 0.1667, 0.6667, 0.1227], ["N", 0.3333, 1.0, 0.1227], ["N", 0.1667, 0.1667, 0.1227], ["N", 0.3333, 0.5, 0.1227], ["N", 0.5, 0.8333, 0.1227], ["N", 0.5, 0.3333, 0.1227], ["N", 0.6667, 0.6667, 0.1227], ["N", 0.8333, 1.0, 0.1227], ["N", 0.6667, 0.1667, 0.1227], ["N", 0.8333, 0.5, 0.1227], ["N", 0.0, 0.8333, 0.1227], ["N", 1.0, 0.3333, 0.1227], ["Ga", 0.1667, 0.6667, 0.1639], ["Ga", 0.3333, 1.0, 0.1639], ["Ga", 0.1667, 0.1667, 0.1639], ["Ga", 0.3333, 0.5, 0.1639], ["Ga", 0.5, 0.8333, 0.1639], ["Ga", 0.5, 0.3333, 0.1639], ["Ga", 0.6667, 0.6667, 0.1639], ["Ga", 0.8333, 1.0, 0.1639], ["Ga", 0.6667, 0.1667, 0.1639], ["Ga", 0.8333, 0.5, 0.1639], ["Ga", 0.0, 0.8333, 0.1639], ["Ga", 1.0, 0.3333, 0.1639], ["N", 0.0, 0.5, 0.1773], ["N", 0.1667, 0.8333, 0.1773], ["N", 0.0, 0.0, 0.1773], ["N", 0.1667, 0.3333, 0.1773], ["N", 0.3333, 0.6667, 0.1773], ["N", 0.3333, 0.1667, 0.1773], ["N", 0.5, 0.5, 0.1773], ["N", 0.6667, 0.8333, 0.1773], ["N", 0.5, 0.0, 0.1773], ["N", 0.6667, 0.3333, 0.1773], ["N", 0.8333, 0.6667, 0.1773], ["N", 0.8333, 0.1667, 0.1773], ["Ga", 0.0, 0.5, 0.2185], ["Ga", 0.1667, 0.8333, 0.2185], ["Ga", 0.0, 0.0, 0.2185], ["Ga", 0.1667, 0.3333, 0.2185], ["Ga", 0.3333, 0.6667, 0.2185], ["Ga", 0.3333, 0.1667, 0.2185], ["Ga", 0.5, 0.5, 0.2185], ["Ga", 0.6667, 0.8333, 0.2185], ["Ga", 0.5, 0.0, 0.2185], ["Ga", 0.6667, 0.3333, 0.2185], ["Ga", 0.8333, 0.6667, 0.2185], ["Ga", 0.8333, 0.1667, 0.2185], ["N", 0.1667, 0.6667, 0.232], ["N", 0.3333, 1.0, 0.232], ["N", 0.1667, 0.1667, 0.232], ["N", 0.3333, 0.5, 0.232], ["N", 0.5, 0.8333, 0.232], ["N", 0.5, 0.3333, 0.232], ["N", 0.6667, 0.6667, 0.232], ["N", 0.8333, 1.0, 0.232], ["N", 0.6667, 0.1667, 0.232], ["N", 0.8333, 0.5, 0.232], ["N", 0.0, 0.8333, 0.232], ["N", 1.0, 0.3333, 0.232], ["H", 0.3333, 1.0, 0.2534], ["H", 0.1667, 0.1667, 0.2534], ["H", 0.3333, 0.5, 0.2534], ["H", 0.5, 0.8333, 0.2534], ["H", 0.6667, 0.6667, 0.2534], ["H", 0.6667, 0.1667, 0.2534], ["H", 0.8333, 0.5, 0.2534], ["H", 0.0, 0.8333, 0.2534], ["H", 1.0, 0.3333, 0.2534], ["O", 0.8038, 0.3304, 0.7046], ["O", 0.2124, 0.8508, 0.9633], ["La", 0.9636, 0.946, 0.8678], ["La", 0.6477, 0.9657, 0.6639], ["O", 0.8576, 0.9532, 0.7725], ["La", 0.9968, 0.5695, 0.8152], ["O", 0.1545, 0.3081, 0.9617], ["O", 0.5069, 0.0691, 0.6722], ["O", 0.2294, 0.9896, 0.8261], ["O", 0.1364, 0.6528, 0.9126], ["O", 0.7609, 0.8638, 0.8987], ["Sn", 0.9819, 0.3413, 0.7224], ["O", 0.5108, 0.0507, 0.8422], ["O", 0.1861, 0.3469, 0.6317], ["La", 0.4739, 0.296, 0.6568], ["O", 0.6343, 0.8098, 0.9579], ["O", 0.8335, 0.1625, 0.6327], ["O", 0.145, 0.7531, 0.786], ["O", 0.6276, 0.009, 0.7822], ["O", 0.1923, 0.7344, 0.6862], ["La", 0.2772, 0.9471, 0.6654], ["La", 0.8207, 0.0221, 0.936], ["O", 0.9834, 0.5358, 0.9636], ["La", 0.6248, 0.7839, 0.7901], ["La", 0.3078, 0.225, 0.8183], ["O", 0.9903, 0.1423, 0.9029], ["O", 0.1505, 0.5015, 0.7394], ["O", 0.7957, 0.6741, 0.793], ["La", 0.6879, 0.2758, 0.8574], ["O", 0.4493, 0.1894, 0.7835], ["La", 0.6445, 0.6385, 0.9217], ["O", 0.0633, 0.4031, 0.812], ["O", 0.0434, 0.1104, 0.8291], ["O", 0.0823, 0.9244, 0.7442], ["O", 0.5597, 0.3378, 0.7294], ["La", 0.2669, 0.4791, 0.7832], ["La", 0.4927, 0.6854, 0.7182], ["O", 0.7067, 0.4753, 0.6725], ["O", 0.0886, 0.8667, 0.8967], ["O", 0.9268, 0.7147, 0.8476], ["La", 0.3145, 0.6283, 0.8641], ["O", 0.3009, 0.1134, 0.6276], ["La", 0.6311, 0.9266, 0.8598], ["La", 0.6405, 0.4298, 0.7777], ["O", 0.2965, 0.6184, 0.9618], ["O", 0.6481, 0.8312, 0.6269], ["La", 0.3002, 0.1452, 0.7402], ["Sn", 0.3923, 0.3852, 0.8798], ["La", 0.9983, 0.7421, 0.9416], ["La", 0.6829, 0.5994, 0.8397], ["La", 0.5914, 0.2525, 0.9395], ["O", 0.8305, 0.6029, 0.9033], ["La", 0.8427, 0.3698, 0.6544], ["La", 0.0475, 0.2905, 0.8602], ["La", 0.1473, 0.7349, 0.7373], ["O", 0.2393, 0.4186, 0.9002], ["La", 0.7141, 0.6934, 0.656], ["O", 0.2265, 0.2584, 0.7732], ["La", 0.3923, 0.9409, 0.7985], ["O", 0.4596, 0.7662, 0.8265], ["O", 0.6517, 0.9234, 0.7154], ["O", 0.4217, 0.6975, 0.7619], ["O", 0.031, 0.5193, 0.6272], ["O", 0.7606, 0.8477, 0.8345], ["O", 0.5291, 0.0301, 0.9614], ["O", 0.0557, 0.3887, 0.6808], ["O", 0.4315, 0.8355, 0.8901], ["O", 0.1762, 0.7234, 0.8526], ["O", 0.3723, 0.1866, 0.9619], ["La", 0.2071, 0.1835, 0.9296], ["O", 0.3703, 0.9682, 0.7422], ["O", 0.5661, 0.1495, 0.9009], ["O", 0.9531, 0.453, 0.8686], ["O", 0.9978, 0.9825, 0.9579], ["O", 0.7552, 0.4221, 0.8181], ["O", 0.8551, 0.2546, 0.756], ["O", 0.8362, 0.2197, 0.9595], ["O", 0.2586, 0.1688, 0.8806], ["O", 0.8675, 0.9447, 0.6731], ["O", 0.2878, 0.4064, 0.8441], ["Sn", 0.7407, 0.4888, 0.7132], ["O", 0.26, 0.1434, 0.6866], ["La", 0.003, 0.8795, 0.7943], ["La", 0.0658, 0.1743, 0.6667], ["O", 0.8091, 0.1535, 0.8465], ["O", 0.5181, 0.3543, 0.8529], ["O", 0.8935, 0.5767, 0.74], ["O", 0.8761, 0.7014, 0.6281], ["La", 0.3205, 0.9811, 0.871], ["La", 0.3817, 0.8219, 0.9374], ["La", 0.6161, 0.0982, 0.7375], ["O", 0.4674, 0.7151, 0.673], ["O", 0.5187, 0.496, 0.6309], ["O", 0.696, 0.658, 0.7125], ["O", 0.002, 0.1711, 0.7147], ["La", 0.8808, 0.1518, 0.7962], ["O", 0.7685, 0.624, 0.9631], ["Sn", 0.0104, 0.6555, 0.8802], ["O", 0.5251, 0.601, 0.8774], ["La", 0.2276, 0.5842, 0.6566], ["La", 0.0843, 0.44, 0.935], ["La", 0.8846, 0.9279, 0.7239], ["O", 0.5035, 0.5127, 0.7963], ["O", 0.6414, 0.2945, 0.6269], ["O", 0.2992, 0.8014, 0.6191], ["O", 0.4823, 0.3834, 0.9178]]}, "definitions": "The barrier for holes is the channel's valence edge less the insulator's, and that for electrons is the insulator's conduction edge less the channel's. By our own rule, the glass's valence edge passes over one filled level for every 20 anions, which in oxides usually puts it 0.2 to 0.7 eV under the highest, and with nitrogen can put it further. Its conduction edge passes over up to as many empty levels that are spread over fewer than ten atoms.", "run_times": ["r²SCAN and HSE06 on the channel's crystal (4 atoms): 11 s on 16 vCPUs (Intel Xeon).", "melt, quench and vibrations of the glass with PET-MAD, 6 runs (92 atoms): 1,355 to 1,589 s each on 4 vCPUs (AMD EPYC).", "r²SCAN relaxation of the glass in the DFT code, 6 runs (92 atoms): 239 to 1,456 s each on 16 vCPUs (Intel Xeon).", "levels of the glass in the DFT code, once with HSE06 and twice with dielectric-dependent PBE0, 6 runs (92 atoms): 382 to 1,175 s each on 16 vCPUs (Intel Xeon).", "melt and quench of the insulator on the channel with PET-MAD, 10 runs (274 atoms): 1,127 to 1,970 s each on 16 vCPUs (AMD EPYC).", "r²SCAN relaxation of the stack in the DFT code, 10 runs (364 atoms): 390 to 1,751 s each on 16 vCPUs (Intel Xeon)."]}